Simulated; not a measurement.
{"formula": "Cr", "space_group": "Im-3m", "property": "sound speeds, the Debye temperature, and rough estimates of the thermal conductivity", "method": {"name": "Christoffel's equation for sound, starting from the crystal as relaxed in revPBE+D3", "program": "dft", "run_in": "revPBE+D3", "by_quantity": ["Debye temperature, longitudinal speed of sound, transverse speed of sound: revPBE+D3, from the elastic constants"], "in_general": "The elastic constants, from strained cells in the ground state's own method, give the speeds and the Debye temperature. Cahill's model gives the conductivity of a glass, and Slack's formula a rough one for the crystal, with no scattering calculated and the anharmonicity guessed from Poisson's ratio. In our test on 51 measured crystals, with r²SCAN's elastic constants, Slack's was typically off by a factor of 2.6, either way. The ground state's own program gives the stresses. Our own scripts fit the elastic constants to them, and apply the published formulas."}, "structure": {"cell": {"a": 2.823}, "sites": [["Cr", "2a", 0, 0, 0]], "relaxed_in": "revPBE+D3", "starting_structure": "a measured one from the Crystallography Open Database"}, "values": {"longitudinal_sound_speed_of_a_polycrystal_in_km/s": 7.34, "shear_sound_speed_of_a_polycrystal_in_km/s": 4.34, "Debye_mean_of_the_sound_speeds_in_km/s": 4.77, "highest_sound_speed_in_any_direction_in_km/s": 8.04, "lowest_sound_speed_in_any_direction_in_km/s": 3.85, "acoustic_impedance_of_a_polycrystal_in_MRayl": 56.3, "Debye_temperature_from_the_elastic_constants_in_K": 634, "least_lattice_thermal_conductivity_at_300_K_by_Cahill's_model_in_W/(m_K)": 1.38, "lattice_thermal_conductivity_at_300_K_by_Slack's_formula_in_W/(m_K)": null}, "notes_on_the_results": {"notes": ["Sound, from the elastic constants by the DFT code's revPBE+D3: in a polycrystal 7.34 km/s lengthwise and 4.34 in shear, from a bulk modulus of 220 GPa, a shear modulus of 145 GPa and a density of 7.68 g/cm³. Its acoustic impedance is 56.3 MRayl.", "The three waves' speeds in km/s are 8.04, 3.85 and 3.85 along a. Over all directions they range from 3.85 to 8.04.", "Debye temperature: 634 K, from a mean speed of 4.77 km/s, which is over the single crystal's directions and weights the slowest waves most.", "Cahill's model gives 1.38 W/(m K) at 300 K for the conductivity that its lattice would have as a glass, which is roughly the least that it could have.", "In revPBE+D3 it is a metal, whose electrons carry and scatter heat, so Slack's estimate is left out."]}, "run_times": {"this_calculation": ["revPBE+D3 relaxation in a fixed cell for the elastic constants, 2 runs (2 atoms, 29×29×29 k-mesh, spin-polarised, 1 step): 11 to 12 s each on 16 vCPUs (AMD EPYC).", "revPBE+D3 relaxation in a fixed cell for the elastic constants (2 atoms, 29×29×29 k-mesh, spin-polarised, 1 step): 8 s on 4 vCPUs (AMD EPYC).", "Together these used 6.7 vCPU-minutes."]}}